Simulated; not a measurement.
{"step": "Ir(acac)3* → Ir(CH3C(O)CC(CH3)O)(acac)2* + H*", "abbreviations": {"acac": "acetylacetonate, C5H7O2"}, "face": "Ir(211)", "about": "Part of a network of reactions for the thermal atomic layer deposition of Ir on itself. The slab was cut from the crystal at rev-vdW-DF2's lattice (a = 3.859 Å), and is 8.5 Å thick, with its lowest 50% of atoms held. It has (111) terraces three atoms wide, between (100) steps. In rev-vdW-DF2's tests of this slab with Cl, CO and an adatom, a finer k-mesh than the energies' moved an energy of adsorption by up to 0.008 eV (0.4%), a wider cell (where the site was the same) by 0.009 eV (0.5%), and more held layers by 0.02 eV (1.2%), where the percentages are of those energies' mean size.", "method": "Plane-wave PAW DFT in our DFT code. rev-vdW-DF2 made the structures and vibrations, from starts that learned potentials proposed, and r²SCAN+rVV10, optB88-vdW and RPBE are single points on those structures. optB88-vdW is close kin to rev-vdW-DF2, so their agreement shows little, and RPBE has no dispersion, so it binds large fragments too weakly. A star marks what is adsorbed. Each fragment is alone in its cell on a clean face, where a film that grows is crowded and rough. Energies are electronic, with no zero-point energy unless they say so. The slab is Ir120, with its lowest 60 atoms held, in a cell of 1.82 nm² by 30 Å, with a dipole correction. Its k-mesh is 2×2 shifted for structures and 2×2 shifted for energies, which are extrapolated from a Gaussian smearing of 0.2 eV. Each energy had a search for lower electronic states. rev-vdW-DF2's also tested for a magnet, and the other methods have spin only where it found one. Wavenumbers are with the slab held still, so by the reduced mass the stretch of a bond to one of its atoms is too low, by up to about half where that atom is much the lighter. Reactants and products are each at their lowest found, and apart, from runs that aren't among those timed here. For a metal complex that any cycle doses, a whole silane, H2, O2, O3 and N2O, that is only among the forms in which it lands from the gas. Free molecules and solids were relaxed in rev-vdW-DF2 too, in cells and meshes of their own, and each method has one cutoff for them and the slab. Atoms count as bonded within 1.22 times the sum of their covalent radii plus 0.1 Å, and hollows of different stacking aren't told apart.", "search": "The learned potential PET-MAD began 18 scans and 40 guesses with the bonds half made, and refined the lowest, which it also tried at 24 other places. Another learned potential climbed from 32 copies of the lowest tops. DFT tried 3 of the lowest paths, and a lower one may exist. Moves between sites and conformers are taken to be faster than the step. One calculator jumped between all these structures, which is the likely cause of any warning on its trajectory's energy.", "known_errors": ["Against 15 barriers of small molecules on Ru, Rh, Ir and NiAl, derived from measurements (three are those of functionals that match molecular beams, one of them RPBE), the mean absolute error was 0.41 eV (46% of the mean size) in rev-vdW-DF2, 0.50 (55%) in r²SCAN+rVV10, 0.35 (39%) in optB88-vdW and 0.16 (18%) in RPBE. On average rev-vdW-DF2 put the 7 from the gas 0.56 eV (77%) too low, the 5 splittings on the surface 0.29 eV (31%) too low and the 3 recombinations 0.28 eV (22%) too high. In rev-vdW-DF2, 29 differences between them of over 0.2 eV (0.87 on average) were 58% off, and 86% had the right sign. So rev-vdW-DF2 missed our pass mark (0.2 eV and 25%, with differences under 50% off and 85% right in sign). RPBE met it. Trends between faces are barely tested. No measured case had a halogen, a precursor or a large ligand, or was on Mo or a silicide.", "In all 26 whole reactions that were checked against tabulated enthalpies (of metal halides, carbonyls and RuO₄), all four methods put the way from the gaseous precursor to the film too far uphill, by a mean 1.6 to 1.9 eV a molecule (47% to 57% of the mean size). Their spread doesn't show this error, and how it's shared among the steps is unknown.", "A random 162 steps were searched again on PET-MAD alone, about three times as hard and from another seed. In rev-vdW-DF2 its top was over 0.1 eV lower (about 14% of a typical barrier) in 24, and that much higher in 11. Only 10 of the lower ones were converged saddles that lead to the products, and those were at most 0.5 eV lower.", "As a test of the program alone, VASP made r²SCAN+rVV10 single points on the same structures for 1099 steps of smaller fragments without spin. Its barriers differed from our DFT code's by a mean 0.004 eV (0.6% of their mean size), and by at most 0.03."], "outcome": "The top is a saddle that was converged on DFT's forces, with a negative curvature along its mode. DFT relaxations from its two sides gave the structures before and after it. Those could stop at 0.05 eV/Å, so either may be a shelf and no true minimum.", "top_above_the_reactants_eV": {"rev-vdW-DF2": 0.65, "r²SCAN+rVV10": 0.43, "optB88-vdW": 0.77, "RPBE": 1.73, "range": "1.30 eV, 145% of their mean size (0.34 eV without RPBE)"}, "top_above_the_free_molecule_eV": {"rev-vdW-DF2": -2.57, "r²SCAN+rVV10": -3.56, "optB88-vdW": -2.55, "RPBE": 1.39, "range": "4.95 eV, 197% of their mean size (1.01 eV without RPBE)", "signs": "differ, but only by RPBE's"}, "reaction_energy_eV": {"rev-vdW-DF2": -1.62, "r²SCAN+rVV10": -1.89, "optB88-vdW": -1.47, "RPBE": -0.4, "range": "1.49 eV, 111% of their mean size (0.42 eV without RPBE)", "signs": "agree"}, "rates": {"about": "By transition-state theory, at kT/h over the highest in free energy of the top and the two sides, with no tunnelling, diffusion or count of equivalent paths. Where two fragments meet, a constant is per site, and is to be multiplied by both coverages. The adsorbate's atoms vibrate harmonically on a rigid slab, with imaginary modes and those under 50 cm⁻¹ raised to that, which understates the entropy of what is loosely bound.", "°C": [200, 300, 400], "forward": {"rev-vdW-DF2_zero_point_change_to_the_top_eV": -0.2, "rev-vdW-DF2_prefactor_over_the_top_at_300_°C_per_s": "4.7e+11", "log10_rate_constant_per_s": {"rev-vdW-DF2": [6.8, 7.7, 8.3], "r²SCAN+rVV10": [9.2, 9.6, 10.0], "optB88-vdW": [5.5, 6.7, 7.4], "RPBE": [-4.7, -1.8, 0.3], "range": [13.9, 11.4, 9.7], "range_without_RPBE": [3.7, 2.9, 2.6]}}, "backward": {"rev-vdW-DF2_zero_point_change_to_the_top_eV": 0.01, "rev-vdW-DF2_prefactor_over_the_top_at_300_°C_per_s": "3.0e+12", "log10_rate_constant_per_s": {"rev-vdW-DF2": [-11.8, -7.6, -4.6], "r²SCAN+rVV10": [-12.4, -8.0, -5.0], "optB88-vdW": [-11.5, -7.3, -4.4], "RPBE": [-10.4, -6.4, -3.6], "range": [2.0, 1.6, 1.4], "range_without_RPBE": [0.9, 0.7, 0.6]}}, "from_the_gas": {"about": "Of an ideal gas that is trapped at every collision, and then either leaves or takes this step, on 15 sites a nm².", "collisions_per_site_and_s_at_10_Pa": [3600.0, 3300.0, 3100.0], "log10_chance_per_collision": {"rev-vdW-DF2": [0.0, 0.0, 0.0], "r²SCAN+rVV10": [0.0, 0.0, 0.0], "optB88-vdW": [0.0, 0.0, 0.0], "RPBE": [-22.7, -20.4, -18.8], "range": [22.7, 20.4, 18.8], "range_without_RPBE": [0.0, 0.0, 0.0]}}}, "in_rev-vdW-DF2": {"apart": {"Ir(acac)3*": "C to 1 Ir (×3); O to 1 Ir", "Ir(CH3C(O)CC(CH3)O)(acac)2*": "Ir to 1 Ir; C to 1 Ir (×4); O to 1 Ir (×2); C to 2 Ir", "H*": "H to 2 Ir"}, "along_the_path": {"before": {"eV_against_the_top_on_the_structures_mesh": -0.04, "parting_C36–H37_Å": 1.22, "bonded": "C to 1 Ir (×3); O to 1 Ir (×2); C to 2 Ir; H to 1 Ir"}, "top": {"eV_against_the_top_on_the_structures_mesh": 0.0, "parting_C36–H37_Å": 1.43, "bonded": "C to 1 Ir (×3); O to 1 Ir (×2); C to 2 Ir; H to 1 Ir"}, "after": {"eV_against_the_top_on_the_structures_mesh": -0.67, "parting_C36–H37_Å": 2.57, "bonded": "C to 1 Ir (×3); O to 1 Ir (×2); C to 2 Ir; H to 1 Ir"}}, "at_the_top": {"bonds_to_the_slab_Å": {"C20–Ir(s)": [2.17], "O21–Ir(s)": [2.15], "C22–Ir(s)": [2.18], "C36–Ir(s)": [2.2, 2.23], "H37–Ir(s)": [1.7], "C38–Ir(s)": [2.16], "O43–Ir(s)": [2.03]}, "own_bonds_Å": {"C2–C6": 1.5, "Ir1–O7": 2.0, "C6–O7": 1.29, "C6–C8": 1.4, "C8–C10": 1.4, "C10–C11": 1.49, "Ir1–O15": 2.01, "C10–O15": 1.3, "C16–C20": 1.51, "Ir1–O21": 2.05, "C20–O21": 1.37, "C20–C22": 1.48, "C22–C24": 1.45, "C24–C25": 1.5, "Ir1–O29": 2.04, "C24–O29": 1.27, "C30–C34": 1.5, "Ir1–O35": 2.06, "C34–O35": 1.29, "C34–C36": 1.46, "C36–C38": 1.53, "C38–C39": 1.53, "Ir1–O43": 2.01, "C38–O43": 1.44}, "bader_charge_e": -0.49, "bader_charges_e": {"Ir1": 1.57, "C2": 0.03, "C6": 0.72, "O7": -1.05, "C8": -0.04, "C10": 0.71, "C11": -0.0, "O15": -1.05, "C16": 0.03, "C20": 0.47, "O21": -0.97, "C22": -0.12, "C24": 0.77, "C25": 0.02, "O29": -1.07, "C30": 0.02, "C34": 0.75, "O35": -1.05, "C36": -0.23, "C38": 0.37, "C39": 0.01, "O43": -0.96}, "work_function_eV": {"clean": 5.53, "with_it": 4.22}, "d_band_centre_of_the_bonded_atoms_when_clean_eV": -2.02, "largest_move_of_a_slab_atom_Å": 0.21, "wavenumbers_cm-1": "688i 28 42 56 68 72 79 86 89 94 107 139 143 153 158 158 173 182 188 198 211 223 238 244 249 265 269 272 290 296 301 310 319 323 335 371 397 415 436 464 472 479 492 497 534 567 579 601 609 643 646 649 672 688 693 739 780 801 805 853 864 903 922 927 949 975 987 991 994 999 999 1008 1008 1014 1014 1017 1032 1085 1118 1186 1193 1229 1237 1261 1311 1334 1342 1343 1347 1351 1364 1366 1378 1386 1389 1401 1404 1406 1411 1415 1416 1421 1422 1430 1434 1473 1511 1521 1800 2818 2864 2880 2905 2936 2937 2954 2956 2989 2995 2996 3003 3004 3011 3027 3031 3035 3035 3057 3111", "structure_Å": "Ir1 0.00 0.00 2.76; C2 1.35 -1.87 6.35; H3 1.37 -2.91 6.68; H4 2.38 -1.46 6.37; H5 0.76 -1.27 7.07; C6 0.78 -1.71 4.97; O7 0.72 -0.49 4.57; C8 0.35 -2.84 4.26; H9 0.44 -3.80 4.77; C10 -0.16 -2.89 2.95; C11 -0.53 -4.22 2.38; H12 -0.58 -5.01 3.14; H13 0.20 -4.51 1.60; H14 -1.50 -4.15 1.85; O15 -0.33 -1.88 2.16; C16 4.25 0.41 2.60; H17 4.48 -0.64 2.39; H18 4.25 0.57 3.70; H19 5.04 1.04 2.16; C20 2.90 0.79 2.05; O21 1.94 -0.18 2.14; C22 2.50 2.22 2.14; H23 3.36 2.88 2.30; C24 1.34 2.66 2.89; C25 1.29 4.09 3.36; H26 0.29 4.51 3.19; H27 1.48 4.10 4.44; H28 2.04 4.71 2.85; O29 0.36 1.94 3.27; C30 -4.22 -0.78 3.44; H31 -5.13 -0.73 2.83; H32 -4.02 -1.83 3.71; H33 -4.37 -0.22 4.38; C34 -3.04 -0.20 2.72; O35 -1.95 -0.17 3.41; C36 -3.17 0.36 1.38; H37 -4.27 1.21 1.73; C38 -2.07 1.32 0.95; C39 -2.07 2.59 1.82; H40 -1.20 3.22 1.57; H41 -2.01 2.34 2.89; H42 -2.98 3.19 1.63; O43 -0.78 0.69 1.04; Ir(s) 2.55 -0.04 0.08; Ir(s) 2.00 2.69 0.07; Ir(s) -4.65 1.34 0.08; Ir(s) -3.89 -1.32 0.08; Ir(s) -2.28 1.77 -1.15; Ir(s) 0.16 0.87 -0.74"}}, "notes": ["Ir(acac)3* is taken as it lands from the gas, with no full bond from its Ir to the slab. A form with one may be much lower, and may be the one in which it lands on another face.", "Whatever has over nine atoms other than H is in a wider cell than the rest. Each energy is taken against its own cell's clean slab."], "run_times": ["a search for a fragment's poses with the learned potential PET-MAD (163 atoms): 3,095 s on 16 vCPUs (AMD EPYC).", "a search for a step's saddles with the learned potential PET-MAD (163 atoms): 3,049 s on 16 vCPUs (Intel Xeon).", "rev-vdW-DF2 search for a saddle and its ends in our DFT code, with the learned potential PET-MAD choosing the steps, 2 runs (163 atoms): 1,410 to 6,634 s each on 16 vCPUs (AMD EPYC).", "rev-vdW-DF2 relaxation of a slab in our DFT code (120 atoms): 117 s on 16 vCPUs (AMD EPYC).", "rev-vdW-DF2 single point on a slab in our DFT code, with a search for lower electronic states, 3 runs (120 to 163 atoms): 68 to 1,193 s each on 16 vCPUs (AMD EPYC, Intel Xeon).", "r²SCAN+rVV10 single point on a slab in our DFT code, with a search for lower electronic states, 2 runs (120 to 163 atoms): 256 to 555 s each on 16 vCPUs (AMD EPYC, Intel Xeon).", "optB88-vdW single point on a slab in our DFT code, with a search for lower electronic states, 2 runs (120 to 163 atoms): 85 to 454 s each on 16 vCPUs (AMD EPYC, Intel Xeon).", "RPBE single point on a slab in our DFT code, with a search for lower electronic states, 2 runs (120 to 163 atoms): 68 to 119 s each on 16 vCPUs (AMD EPYC).", "searches for saddles and their ends with a learned potential, and not DFT (163 atoms): 18 s on one shared H100.", "rev-vdW-DF2 force constants of an adsorbate by finite differences in our DFT code, 8 runs (163 atoms): 1,639 to 3,227 s each on 16 vCPUs (AMD EPYC, Intel Xeon)."]}